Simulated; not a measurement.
{"material": "Si₀.₅₆₂₅Ge₀.₄₃₇₅/Si₀.₉₀₆₂₅Sn₀.₀₉₃₇₅ on Si(001)", "family": "junctions of silicon, germanium and tin", "design": {"substrate": "Si", "face": "001", "first": "Si0.5625Ge0.4375", "second": "Si0.90625Sn0.09375"}, "junction": "Si₀.₅₆₂₅Ge₀.₄₃₇₅/Si₀.₉₀₆₂₅Sn₀.₀₉₃₇₅ on Si(001)", "substrate": "Si", "face": "001", "method": "VASP. Each layer is strained to the substrate's lattice and relaxed in r²SCAN+rVV10. Its band edges are HSE06's, plus the shift that spin–orbit coupling gives the valence edge in r²SCAN. A superlattice of the two, relaxed in r²SCAN, lines them up. An alloy's conduction edge is the centre of its lowest unfolded valley. Its valence edge comes from the centre of its cell's three top levels, split again by the standard three-band formula, with its parents' calculated splitting under this strain and the cell's own strength of spin–orbit coupling.", "check_against_measurements": {"summary": "Against 19 measured junctions on (001), the barrier for holes missed by 0.10 eV on average, which passed narrowly. Most were measured by only one laboratory each, 17 have pure silicon as one side, and only three differ in tin, by up to 10%. The four barriers for electrons all join silicon to alloys with at most 35% germanium, so those in germanium-rich or tin alloys are unchecked, as are junctions of germanium with its tin alloys, the (110) face and the gaps.", "properties": {"barrier for holes": {"bar": "met", "least_change_taken_as_resolved": "0.2 eV"}, "barrier for electrons": {"bar": "missed, with only four measured junctions against the six needed, though those were 0.05 eV off on average", "least_change_taken_as_resolved": "0.2 eV"}}}, "limits": "The atoms are at rest and the interfaces abrupt. Each layer is taken as coherent and uniform, whether or not it could be grown so. This method's gaps are mostly too small, by up to about 0.3 eV in cubic III–V compounds, 0.5 in cubic II–VI ones and 0.9 in ZnO, so it can close a narrow gap that is really open. Against the centre of the top levels in cells of 256 atoms, in r²SCAN without spin–orbit coupling, an alloy's valence edge was mostly within 0.04 eV, but up to 0.12 too low in alloys of very unlike anions, whose highest, partly localised level lay up to 0.18 above it. The small cell also mixes the valleys, so the conduction edge can lie 0.3 eV above the cell's lowest level, and is then uncertain by about 0.1.", "definition": "A barrier is the step in energy that a carrier meets in passing from the first layer into the second, as the mean of the superlattice's two interfaces. For electrons it is the second layer's conduction edge less the first's, and for holes the first layer's valence edge less the second's.", "barriers_eV": {"HSE06": {"electrons": -0.182, "holes": 0.064}, "HSE06 with spin–orbit coupling": {"electrons": -0.182, "holes": 0.059}}, "alignment_as_calculated": "of type II, with electrons in the second layer and holes in the first, whose edges lie 0.63 eV apart, though its smaller barrier is near enough to zero for the method's error to change the type", "first_layer": {"material": "Si0.5625Ge0.4375", "cell": "one special quasirandom structure of 32 atoms", "unstrained_a_by_Vegards_law_A": 5.527, "mean_strain_in_plane_percent": -1.72, "strain_along_growth_axis_percent": 0.99, "mean_tensile_stress_in_plane_GPa": -2.8, "mean_bond_lengths_A": {"Ge–Ge": 2.419, "Si–Ge": 2.378, "Si–Si": 2.341}, "band_gap_eV": {"HSE06": 0.871, "HSE06 with spin–orbit coupling": 0.816}, "HSE06_valleys_above_conduction_edge_eV": {"Δ": [0.0, 0.0, 0.23], "X": [0.14, 0.14, 0.33], "L": [0.69, 0.68, 0.69, 0.67], "Γ": [1.98]}, "splitting_of_top_two_valence_bands_from_its_parents_under_this_strain_eV": 0.082, "small_cells_own_highest_level_above_the_valence_edge_eV": 0.005, "structure_before_relaxing": {"cell_A": [[7.682, 0.0, 0.0], [0.0, 7.682, 0.0], [0.0, 0.0, 11.236]], "symbols": ["Si", "Si", "Ge", "Si", "Si", "Si", "Ge", "Si", "Ge", "Si", "Si", "Si", "Ge", "Ge", "Si", "Ge", "Si", "Si", "Si", "Si", "Si", "Ge", "Si", "Ge", "Ge", "Ge", "Si", "Ge", "Ge", "Ge", "Si", "Ge"], "positions_A": [[0.0, 0.0, 0.702], [1.92, 0.0, 2.107], [1.92, 1.92, 3.511], [0.0, 1.92, 4.916], [0.0, 0.0, 6.32], [1.92, 0.0, 7.724], [1.92, 1.92, 9.129], [0.0, 1.92, 10.533], [0.0, 3.841, 0.702], [1.92, 3.841, 2.107], [1.92, 5.762, 3.511], [0.0, 5.762, 4.916], [0.0, 3.841, 6.32], [1.92, 3.841, 7.724], [1.92, 5.762, 9.129], [0.0, 5.762, 10.533], [3.841, 0.0, 0.702], [5.762, 0.0, 2.107], [5.762, 1.92, 3.511], [3.841, 1.92, 4.916], [3.841, 0.0, 6.32], [5.762, 0.0, 7.724], [5.762, 1.92, 9.129], [3.841, 1.92, 10.533], [3.841, 3.841, 0.702], [5.762, 3.841, 2.107], [5.762, 5.762, 3.511], [3.841, 5.762, 4.916], [3.841, 3.841, 6.32], [5.762, 3.841, 7.724], [5.762, 5.762, 9.129], [3.841, 5.762, 10.533]]}, "structure_after_relaxing": {"cell_A": [[7.682, 0.0, 0.0], [0.0, 7.682, 0.0], [0.0, 0.0, 11.164]], "symbols": ["Si", "Si", "Ge", "Si", "Si", "Si", "Ge", "Si", "Ge", "Si", "Si", "Si", "Ge", "Ge", "Si", "Ge", "Si", "Si", "Si", "Si", "Si", "Ge", "Si", "Ge", "Ge", "Ge", "Si", "Ge", "Ge", "Ge", "Si", "Ge"], "positions_A": [[-0.007, 0.02, 0.723], [1.913, -0.016, 2.072], [1.921, 1.907, 3.488], [-0.015, 1.884, 4.88], [0.021, -0.007, 6.254], [1.914, -0.018, 7.632], [1.891, 1.875, 9.071], [-0.018, 1.884, 10.483], [0.02, 3.821, 0.695], [1.911, 3.859, 2.122], [1.892, 5.777, 3.461], [0.003, 5.798, 4.853], [-0.008, 3.847, 6.226], [1.913, 3.858, 7.686], [1.92, 5.804, 9.044], [0.003, 5.801, 10.453], [3.847, -0.008, 0.749], [5.768, 0.002, 2.098], [5.763, 1.876, 3.516], [3.857, 1.884, 4.88], [3.821, 0.02, 6.28], [5.769, 0.003, 7.658], [5.789, 1.903, 9.097], [3.859, 1.884, 10.485], [3.82, 3.85, 0.724], [5.769, 3.838, 2.155], [5.789, 5.804, 3.49], [3.838, 5.799, 4.852], [3.85, 3.819, 6.254], [5.771, 3.837, 7.715], [5.762, 5.778, 9.069], [3.838, 5.801, 10.454]]}}, "second_layer": {"material": "Si0.90625Sn0.09375", "cell": "one special quasirandom structure of 32 atoms", "unstrained_a_by_Vegards_law_A": 5.535, "mean_strain_in_plane_percent": -1.86, "strain_along_growth_axis_percent": 1.33, "mean_tensile_stress_in_plane_GPa": -3.2, "mean_bond_lengths_A": {"Si–Si": 2.35, "Si–Sn": 2.509, "Sn–Sn": 2.676}, "band_gap_eV": {"HSE06": 0.752, "HSE06 with spin–orbit coupling": 0.693}, "HSE06_valleys_above_conduction_edge_eV": {"Δ": [0.0, 0.0, 0.21], "X": [0.1, 0.11, 0.27], "L": [0.98, 1.01, 1.0, 1.01], "Γ": [2.0]}, "splitting_of_top_two_valence_bands_from_its_parents_under_this_strain_eV": 0.089, "small_cells_own_highest_level_above_the_valence_edge_eV": 0.079, "structure_before_relaxing": {"cell_A": [[7.682, 0.0, 0.0], [0.0, 7.682, 0.0], [0.0, 0.0, 11.267]], "symbols": ["Si", "Si", "Si", "Si", "Si", "Si", "Si", "Si", "Si", "Si", "Si", "Si", "Si", "Si", "Si", "Si", "Si", "Si", "Si", "Si", "Si", "Si", "Sn", "Si", "Si", "Si", "Si", "Si", "Si", "Sn", "Si", "Sn"], "positions_A": [[0.0, 0.0, 0.704], [1.92, 0.0, 2.113], [1.92, 1.92, 3.521], [0.0, 1.92, 4.929], [0.0, 0.0, 6.338], [1.92, 0.0, 7.746], [1.92, 1.92, 9.155], [0.0, 1.92, 10.563], [0.0, 3.841, 0.704], [1.92, 3.841, 2.113], [1.92, 5.762, 3.521], [0.0, 5.762, 4.929], [0.0, 3.841, 6.338], [1.92, 3.841, 7.746], [1.92, 5.762, 9.155], [0.0, 5.762, 10.563], [3.841, 0.0, 0.704], [5.762, 0.0, 2.113], [5.762, 1.92, 3.521], [3.841, 1.92, 4.929], [3.841, 0.0, 6.338], [5.762, 0.0, 7.746], [5.762, 1.92, 9.155], [3.841, 1.92, 10.563], [3.841, 3.841, 0.704], [5.762, 3.841, 2.113], [5.762, 5.762, 3.521], [3.841, 5.762, 4.929], [3.841, 3.841, 6.338], [5.762, 3.841, 7.746], [5.762, 5.762, 9.155], [3.841, 5.762, 10.563]]}, "structure_after_relaxing": {"cell_A": [[7.682, 0.0, 0.0], [0.0, 7.682, 0.0], [0.0, 0.0, 11.217]], "symbols": ["Si", "Si", "Si", "Si", "Si", "Si", "Si", "Si", "Si", "Si", "Si", "Si", "Si", "Si", "Si", "Si", "Si", "Si", "Si", "Si", "Si", "Si", "Sn", "Si", "Si", "Si", "Si", "Si", "Si", "Sn", "Si", "Sn"], "positions_A": [[0.041, -0.013, 0.749], [1.9, -0.006, 2.157], [1.902, 1.899, 3.499], [0.021, 1.895, 4.871], [0.025, 0.003, 6.257], [1.903, 0.017, 7.688], [1.913, 1.918, 9.124], [0.132, 1.914, 10.645], [0.021, 3.867, 0.728], [1.899, 3.847, 2.162], [1.917, 5.78, 3.488], [0.034, 5.777, 4.86], [0.136, 3.828, 6.154], [1.898, 3.816, 7.678], [1.813, 5.757, 9.001], [0.036, 5.786, 10.529], [3.807, 0.085, 0.857], [5.784, 0.016, 2.134], [5.78, 1.919, 3.529], [3.82, 1.895, 4.874], [3.82, -0.02, 6.283], [5.783, -0.07, 7.583], [5.747, 1.817, 9.237], [3.691, 1.91, 10.662], [3.82, 3.76, 0.836], [5.782, 3.823, 2.133], [5.762, 5.76, 3.507], [3.803, 5.776, 4.858], [3.7, 3.847, 6.181], [5.775, 3.918, 7.581], [5.892, 5.884, 9.099], [3.829, 5.778, 10.526]]}}, "superlattice_before_relaxing": {"cell_A": [[7.682, 0.0, 0.0], [0.0, 7.682, 0.0], [0.0, 0.0, 33.571]], "symbols": ["Si", "Si", "Ge", "Si", "Si", "Si", "Ge", "Si", "Ge", "Si", "Si", "Si", "Ge", "Ge", "Si", "Ge", "Si", "Si", "Si", "Si", "Si", "Ge", "Si", "Ge", "Ge", "Ge", "Si", "Ge", "Ge", "Ge", "Si", "Ge", "Si", "Si", "Ge", "Si", "Ge", "Si", "Si", "Si", "Si", "Si", "Si", "Si", "Ge", "Ge", "Si", "Ge", "Si", "Si", "Si", "Si", "Si", "Si", "Si", "Si", "Si", "Si", "Si", "Si", "Si", "Si", "Si", "Si", "Si", "Si", "Si", "Si", "Si", "Si", "Sn", "Si", "Si", "Si", "Si", "Si", "Si", "Sn", "Si", "Sn", "Si", "Si", "Si", "Si", "Si", "Si", "Si", "Si", "Si", "Si", "Si", "Si", "Si", "Si", "Si", "Si"], "positions_A": [[7.675, 0.02, 0.723], [1.913, 7.666, 2.072], [1.921, 1.907, 3.488], [7.667, 1.884, 4.88], [0.021, 7.675, 6.254], [1.914, 7.664, 7.632], [1.891, 1.875, 9.071], [7.664, 1.884, 10.483], [0.02, 3.821, 0.695], [1.911, 3.859, 2.122], [1.892, 5.777, 3.461], [0.003, 5.798, 4.853], [7.674, 3.847, 6.226], [1.913, 3.858, 7.686], [1.92, 5.804, 9.044], [0.003, 5.801, 10.453], [3.847, 7.674, 0.749], [5.768, 0.002, 2.098], [5.763, 1.876, 3.516], [3.857, 1.884, 4.88], [3.821, 0.02, 6.28], [5.769, 0.003, 7.658], [5.789, 1.903, 9.097], [3.859, 1.884, 10.485], [3.82, 3.85, 0.724], [5.769, 3.838, 2.155], [5.789, 5.804, 3.49], [3.838, 5.799, 4.852], [3.85, 3.819, 6.254], [5.771, 3.837, 7.715], [5.762, 5.778, 9.069], [3.838, 5.801, 10.454], [7.675, 0.02, 11.886], [1.913, 7.666, 13.236], [1.921, 1.907, 14.652], [7.667, 1.884, 16.043], [0.02, 3.821, 11.859], [1.911, 3.859, 13.285], [1.892, 5.777, 14.625], [0.003, 5.798, 16.017], [3.847, 7.674, 11.912], [5.768, 0.002, 13.262], [5.763, 1.876, 14.68], [3.857, 1.884, 16.044], [3.82, 3.85, 11.888], [5.769, 3.838, 13.318], [5.789, 5.804, 14.653], [3.838, 5.799, 16.016], [0.041, 7.669, 17.494], [1.9, 7.676, 18.903], [1.902, 1.899, 20.245], [0.021, 1.895, 21.617], [0.025, 0.003, 23.003], [1.903, 0.017, 24.434], [1.913, 1.918, 25.87], [0.132, 1.914, 27.391], [0.021, 3.867, 17.474], [1.899, 3.847, 18.908], [1.917, 5.78, 20.233], [0.034, 5.777, 21.605], [0.136, 3.828, 22.899], [1.898, 3.816, 24.424], [1.813, 5.757, 25.747], [0.036, 5.786, 27.275], [3.807, 0.085, 17.602], [5.784, 0.016, 18.879], [5.78, 1.919, 20.275], [3.82, 1.895, 21.62], [3.82, 7.662, 23.028], [5.783, 7.612, 24.329], [5.747, 1.817, 25.983], [3.691, 1.91, 27.408], [3.82, 3.76, 17.582], [5.782, 3.823, 18.879], [5.762, 5.76, 20.253], [3.803, 5.776, 21.603], [3.7, 3.847, 22.926], [5.775, 3.918, 24.327], [5.892, 5.884, 25.845], [3.829, 5.778, 27.272], [0.041, 7.669, 28.711], [1.9, 7.676, 30.12], [1.902, 1.899, 31.462], [0.021, 1.895, 32.834], [0.021, 3.867, 28.691], [1.899, 3.847, 30.125], [1.917, 5.78, 31.45], [0.034, 5.777, 32.822], [3.807, 0.085, 28.819], [5.784, 0.016, 30.096], [5.78, 1.919, 31.492], [3.82, 1.895, 32.837], [3.82, 3.76, 28.799], [5.782, 3.823, 30.096], [5.762, 5.76, 31.47], [3.803, 5.776, 32.82]]}, "superlattice_after_relaxing": {"cell_A": [[7.682, 0.0, 0.0], [0.0, 7.682, 0.0], [0.0, 0.0, 33.571]], "symbols": ["Si", "Si", "Ge", "Si", "Si", "Si", "Ge", "Si", "Ge", "Si", "Si", "Si", "Ge", "Ge", "Si", "Ge", "Si", "Si", "Si", "Si", "Si", "Ge", "Si", "Ge", "Ge", "Ge", "Si", "Ge", "Ge", "Ge", "Si", "Ge", "Si", "Si", "Ge", "Si", "Ge", "Si", "Si", "Si", "Si", "Si", "Si", "Si", "Ge", "Ge", "Si", "Ge", "Si", "Si", "Si", "Si", "Si", "Si", "Si", "Si", "Si", "Si", "Si", "Si", "Si", "Si", "Si", "Si", "Si", "Si", "Si", "Si", "Si", "Si", "Sn", "Si", "Si", "Si", "Si", "Si", "Si", "Sn", "Si", "Sn", "Si", "Si", "Si", "Si", "Si", "Si", "Si", "Si", "Si", "Si", "Si", "Si", "Si", "Si", "Si", "Si"], "positions_A": [[7.67, -0.004, 0.68], [1.922, 7.659, 2.024], [1.922, 1.905, 3.45], [7.67, 1.881, 4.86], [0.021, 7.674, 6.246], [1.911, 7.664, 7.636], [1.887, 1.87, 9.089], [7.664, 1.878, 10.515], [0.006, 3.849, 0.683], [1.922, 3.867, 2.085], [1.903, 5.78, 3.437], [0.003, 5.802, 4.828], [7.674, 3.849, 6.215], [1.91, 3.858, 7.693], [1.919, 5.808, 9.059], [0.005, 5.806, 10.482], [3.851, 7.685, 0.664], [5.759, 0.007, 2.058], [5.76, 1.869, 3.499], [3.853, 1.88, 4.866], [3.819, 0.023, 6.281], [5.77, 0.004, 7.664], [5.79, 1.9, 9.119], [3.857, 1.877, 10.516], [3.834, 3.843, 0.667], [5.759, 3.834, 2.143], [5.778, 5.812, 3.466], [3.837, 5.803, 4.849], [3.849, 3.816, 6.253], [5.772, 3.836, 7.725], [5.762, 5.781, 9.089], [3.835, 5.806, 10.482], [7.676, 0.02, 11.936], [1.911, 7.666, 13.303], [1.92, 1.914, 14.726], [7.65, 1.914, 16.116], [0.026, 3.82, 11.889], [1.908, 3.857, 13.335], [1.887, 5.767, 14.693], [-0.002, 5.763, 16.102], [3.846, 7.672, 11.965], [5.77, -0.001, 13.325], [5.763, 1.894, 14.725], [3.874, 1.915, 16.114], [3.813, 3.851, 11.92], [5.771, 3.84, 13.344], [5.794, 5.785, 14.71], [3.842, 5.762, 16.081], [-0.017, 7.679, 17.475], [1.923, 7.689, 18.794], [1.932, 1.887, 20.187], [0.028, 1.89, 21.555], [0.033, 0.008, 22.971], [1.901, 0.02, 24.421], [1.912, 1.919, 25.862], [0.141, 1.914, 27.393], [-0.01, 3.838, 17.479], [1.923, 3.827, 18.837], [1.922, 5.786, 20.152], [0.056, 5.778, 21.571], [0.146, 3.82, 22.861], [1.894, 3.812, 24.408], [1.811, 5.757, 25.733], [0.041, 5.79, 27.271], [3.859, 0.014, 17.481], [5.759, -0.011, 18.876], [5.754, 1.916, 20.242], [3.815, 1.891, 21.608], [3.816, 7.658, 23.016], [5.789, 7.613, 24.311], [5.747, 1.817, 25.981], [3.682, 1.909, 27.412], [3.852, 3.821, 17.487], [5.76, 3.844, 18.874], [5.76, 5.757, 20.264], [3.785, 5.777, 21.578], [3.694, 3.849, 22.908], [5.782, 3.917, 24.304], [5.896, 5.885, 25.835], [3.826, 5.781, 27.269], [0.057, 7.669, 28.721], [1.895, 7.672, 30.181], [1.891, 1.925, 31.51], [-0.004, 1.901, 32.884], [0.028, 3.871, 28.693], [1.895, 3.858, 30.15], [1.915, 5.764, 31.531], [-0.024, 5.785, 32.854], [3.788, 0.086, 28.835], [5.786, 0.025, 30.079], [5.792, 1.917, 31.488], [3.844, 1.901, 32.836], [3.813, 3.762, 28.807], [5.786, 3.822, 30.09], [5.763, 5.771, 31.441], [3.863, 5.786, 32.846]]}, "run_times": ["r²SCAN+rVV10 relaxation of a strained layer in VASP, 2 runs (32 atoms): 798 to 1,055 s each on 16 vCPUs (AMD EPYC, Intel Xeon).", "r²SCAN and HSE06 levels of a strained layer in VASP, 2 runs (32 atoms): 499 to 1,231 s each on 16 vCPUs (AMD EPYC).", "r²SCAN levels of a strained layer, without and with spin–orbit coupling, in VASP, 2 runs (32 atoms): 323 to 1,069 s each on 16 vCPUs (AMD EPYC).", "r²SCAN relaxation of the superlattice in VASP (96 atoms): 1,485 s on 60 vCPUs (AMD EPYC)."]}